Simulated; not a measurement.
{"series": "Core levels after adsorption of RuO4 on the bare (110) faces of zinc-blende semiconductors", "what_changes": "the compound", "about": "These values are gathered from the members' own records, and the series may have further members that aren't given here. A pair of members is compared in the methods that have both. The methods disagree on it if two put it in opposite orders, each by more than any stated margin, and it's otherwise too close to tell if one is within that margin. Signs are counted likewise. A percentage is null where the mean size is within the margin. Agreement between methods doesn't show that they're right.", "quantities": [{"quantity": "Ru 3d5/2 binding energy from the clean face's vacuum level, in eV", "methods_and_checks": ["Plane-wave PAW DFT in VASP 6.6.1, as the difference of total energies with and without a core hole, corrected on a surface for the hole's periodic images. Each functional takes the same structure, which r²SCAN+rVV10 in our DFT code relaxed, mostly from a learned potential's proposal. Each element's binding energies are tied to one measured line, so the functionals' agreement on their size shows little, and it's their changes between members that test them. The runs have a frozen core, and on our test molecules r²SCAN's 2p shifts of Al, Si, P and S were on average 6 to 7% larger than all-electron PySCF's, by up to 0.6 eV, and some metals' were off by as large a share or more. A small shift whose initial- and final-state parts nearly cancel can be off by a larger one. A member with unlike atoms of an element gives the sort that its note names. Unless the quantity names an element, that atom can be of another element from one member to the next, as the one that binds comes first. Outside metals each face has its own zero, its vacuum level, so a change of binding energy between faces includes that of their potentials, and spectra wouldn't show it as it stands. Members can differ in their site and coverage, and their own records have the known errors."], "members": [{"member": "bare GaAs(110)", "note": "3d5/2 of Ru in RuO4, bonded to 4 O, and to As of the surface; its own record has a doubt; its sort is unchecked against measurements. Its energy was slow to settle, probably as electrons drifted into a level that the hole pulls down, so every functional's value may include some or all of that transfer.", "r²SCAN": 288.38, "HSE06": 288.8, "PBEsol": 287.8}, {"member": "bare InP(110)", "note": "3d5/2 of Ru in RuO4, bonded to 4 O; its own record has a doubt; its sort is unchecked against measurements. Its energy was slow to settle, probably as electrons drifted into a level that the hole pulls down, so every functional's value may include some or all of that transfer.", "r²SCAN": 286.94, "HSE06": 287.41, "PBEsol": 286.46}, {"member": "bare In₀.₅Ga₀.₅As(110)", "note": "3d5/2 of Ru in RuO4, bonded to 4 O, and to As of the surface; its own record has a doubt; its sort is unchecked against measurements. Its energy was slow to settle, probably as electrons drifted into a level that the hole pulls down, so every functional's value may include some or all of that transfer. Its values, but for PBEsol's, are from a second start, which stops sooner, with less transfer of electrons, and where a transfer is real the first may be the better.", "r²SCAN": 288.56, "HSE06": 288.94, "PBEsol": 287.96}], "agreement": {"margin": 0.1, "all methods": {"on_each_member's_sign": {"agree": 3, "disagree": 0}, "on_each_pair's_order": {"agree": 3, "disagree": 0}}, "HSE06 against r²SCAN": {"on_each_member's_sign": {"agree": 3, "disagree": 0}, "on_each_pair's_order": {"agree": 3, "disagree": 0}, "mean_difference": 0.423, "mean_absolute_difference_as_percent_of_the_mean_size": 0.1, "mean_absolute_difference_in_changes_between_members_as_percent_of_their_mean_size": 5.6}, "PBEsol against r²SCAN": {"on_each_member's_sign": {"agree": 3, "disagree": 0}, "on_each_pair's_order": {"agree": 3, "disagree": 0}, "mean_difference": -0.553, "mean_absolute_difference_as_percent_of_the_mean_size": 0.2, "mean_absolute_difference_in_changes_between_members_as_percent_of_their_mean_size": 7.4}}}, {"quantity": "shift from free RuO4's Ru bonded to 4 O, in eV", "methods_and_checks": ["Plane-wave PAW DFT in VASP 6.6.1, as the difference of total energies with and without a core hole, corrected on a surface for the hole's periodic images. Each functional takes the same structure, which r²SCAN+rVV10 in our DFT code relaxed, mostly from a learned potential's proposal. Each element's binding energies are tied to one measured line, so the functionals' agreement on their size shows little, and it's their changes between members that test them. The runs have a frozen core, and on our test molecules r²SCAN's 2p shifts of Al, Si, P and S were on average 6 to 7% larger than all-electron PySCF's, by up to 0.6 eV, and some metals' were off by as large a share or more. A small shift whose initial- and final-state parts nearly cancel can be off by a larger one. A member with unlike atoms of an element gives the sort that its note names. Unless the quantity names an element, that atom can be of another element from one member to the next, as the one that binds comes first. Outside metals each face has its own zero, its vacuum level, so a change of binding energy between faces includes that of their potentials, and spectra wouldn't show it as it stands. Members can differ in their site and coverage, and their own records have the known errors."], "members": [{"member": "bare GaAs(110)", "note": "3d5/2 of Ru in RuO4, bonded to 4 O, and to As of the surface; counted from free RuO4's Ru bonded to 4 O; its own record has a doubt; its sort is unchecked against measurements. Its energy was slow to settle, probably as electrons drifted into a level that the hole pulls down, so every functional's value may include some or all of that transfer.", "r²SCAN": -7.27, "HSE06": -7.41, "PBEsol": -7.04}, {"member": "bare InP(110)", "note": "3d5/2 of Ru in RuO4, bonded to 4 O; counted from free RuO4's Ru bonded to 4 O; its own record has a doubt; its sort is unchecked against measurements. Its energy was slow to settle, probably as electrons drifted into a level that the hole pulls down, so every functional's value may include some or all of that transfer.", "r²SCAN": -8.71, "HSE06": -8.8, "PBEsol": -8.39}, {"member": "bare In₀.₅Ga₀.₅As(110)", "note": "3d5/2 of Ru in RuO4, bonded to 4 O, and to As of the surface; counted from free RuO4's Ru bonded to 4 O; its own record has a doubt; its sort is unchecked against measurements. Its energy was slow to settle, probably as electrons drifted into a level that the hole pulls down, so every functional's value may include some or all of that transfer. Its values, but for PBEsol's, are from a second start, which stops sooner, with less transfer of electrons, and where a transfer is real the first may be the better.", "r²SCAN": -7.09, "HSE06": -7.28, "PBEsol": -6.88}], "agreement": {"margin": 0.1, "all methods": {"on_each_member's_sign": {"agree": 3, "disagree": 0}, "on_each_pair's_order": {"agree": 3, "disagree": 0}}, "HSE06 against r²SCAN": {"on_each_member's_sign": {"agree": 3, "disagree": 0}, "on_each_pair's_order": {"agree": 3, "disagree": 0}, "mean_difference": -0.14, "mean_absolute_difference_as_percent_of_the_mean_size": 1.8, "mean_absolute_difference_in_changes_between_members_as_percent_of_their_mean_size": 6.2}, "PBEsol against r²SCAN": {"on_each_member's_sign": {"agree": 3, "disagree": 0}, "on_each_pair's_order": {"agree": 3, "disagree": 0}, "mean_difference": 0.253, "mean_absolute_difference_as_percent_of_the_mean_size": 3.3, "mean_absolute_difference_in_changes_between_members_as_percent_of_their_mean_size": 6.8}}}, {"quantity": "O 1s binding energy from the clean face's vacuum level, in eV", "methods_and_checks": ["Plane-wave PAW DFT in VASP 6.6.1, as the difference of total energies with and without a core hole, corrected on a surface for the hole's periodic images. Each functional takes the same structure, which r²SCAN+rVV10 in our DFT code relaxed, mostly from a learned potential's proposal. Each element's binding energies are tied to one measured line, so the functionals' agreement on their size shows little, and it's their changes between members that test them. The runs have a frozen core, and on our test molecules r²SCAN's 2p shifts of Al, Si, P and S were on average 6 to 7% larger than all-electron PySCF's, by up to 0.6 eV, and some metals' were off by as large a share or more. A small shift whose initial- and final-state parts nearly cancel can be off by a larger one. A member with unlike atoms of an element gives the sort that its note names. Unless the quantity names an element, that atom can be of another element from one member to the next, as the one that binds comes first. Outside metals each face has its own zero, its vacuum level, so a change of binding energy between faces includes that of their potentials, and spectra wouldn't show it as it stands. Members can differ in their site and coverage, and their own records have the known errors."], "members": [{"member": "bare GaAs(110)", "note": "1s of O in RuO4, bonded to Ru, and to Ga of the surface; its own record has a doubt; its sort is unchecked against measurements", "r²SCAN": 534.38, "HSE06": 534.37, "PBEsol": 534.56}, {"member": "bare InP(110)", "note": "1s of O in RuO4, bonded to Ru, and to In of the surface; its own record has a doubt; its sort is unchecked against measurements. Its energy was slow to settle, probably as electrons drifted into a level that the hole pulls down, so every functional's value may include some or all of that transfer.", "r²SCAN": 534.9, "HSE06": 534.9, "PBEsol": 535.08}, {"member": "bare In₀.₅Ga₀.₅As(110)", "note": "1s of O in RuO4, bonded to Ru, and to Ga and In of the surface; its own record has a doubt; its sort is unchecked against measurements. Its energy was slow to settle, probably as electrons drifted into a level that the hole pulls down, so every functional's value may include some or all of that transfer.", "r²SCAN": 535.19, "HSE06": 535.17, "PBEsol": 535.33}], "agreement": {"margin": 0.1, "all methods": {"on_each_member's_sign": {"agree": 3, "disagree": 0}, "on_each_pair's_order": {"agree": 3, "disagree": 0}}, "HSE06 against r²SCAN": {"on_each_member's_sign": {"agree": 3, "disagree": 0}, "on_each_pair's_order": {"agree": 3, "disagree": 0}, "mean_difference": -0.01, "mean_absolute_difference_as_percent_of_the_mean_size": 0.0, "mean_absolute_difference_in_changes_between_members_as_percent_of_their_mean_size": 2.5}, "PBEsol against r²SCAN": {"on_each_member's_sign": {"agree": 3, "disagree": 0}, "on_each_pair's_order": {"agree": 3, "disagree": 0}, "mean_difference": 0.167, "mean_absolute_difference_as_percent_of_the_mean_size": 0.0, "mean_absolute_difference_in_changes_between_members_as_percent_of_their_mean_size": 4.9}}}, {"quantity": "shift from free RuO4's O bonded to Ru, in eV", "methods_and_checks": ["Plane-wave PAW DFT in VASP 6.6.1, as the difference of total energies with and without a core hole, corrected on a surface for the hole's periodic images. Each functional takes the same structure, which r²SCAN+rVV10 in our DFT code relaxed, mostly from a learned potential's proposal. Each element's binding energies are tied to one measured line, so the functionals' agreement on their size shows little, and it's their changes between members that test them. The runs have a frozen core, and on our test molecules r²SCAN's 2p shifts of Al, Si, P and S were on average 6 to 7% larger than all-electron PySCF's, by up to 0.6 eV, and some metals' were off by as large a share or more. A small shift whose initial- and final-state parts nearly cancel can be off by a larger one. A member with unlike atoms of an element gives the sort that its note names. Unless the quantity names an element, that atom can be of another element from one member to the next, as the one that binds comes first. Outside metals each face has its own zero, its vacuum level, so a change of binding energy between faces includes that of their potentials, and spectra wouldn't show it as it stands. Members can differ in their site and coverage, and their own records have the known errors."], "members": [{"member": "bare GaAs(110)", "note": "1s of O in RuO4, bonded to Ru, and to Ga of the surface; counted from free RuO4's O bonded to Ru; its own record has a doubt; its sort is unchecked against measurements", "r²SCAN": -4.94, "HSE06": -5.01, "PBEsol": -4.85}, {"member": "bare InP(110)", "note": "1s of O in RuO4, bonded to Ru, and to In of the surface; counted from free RuO4's O bonded to Ru; its own record has a doubt; its sort is unchecked against measurements. Its energy was slow to settle, probably as electrons drifted into a level that the hole pulls down, so every functional's value may include some or all of that transfer.", "r²SCAN": -4.41, "HSE06": -4.48, "PBEsol": -4.33}, {"member": "bare In₀.₅Ga₀.₅As(110)", "note": "1s of O in RuO4, bonded to Ru, and to Ga and In of the surface; counted from free RuO4's O bonded to Ru; its own record has a doubt; its sort is unchecked against measurements. Its energy was slow to settle, probably as electrons drifted into a level that the hole pulls down, so every functional's value may include some or all of that transfer.", "r²SCAN": -4.12, "HSE06": -4.2, "PBEsol": -4.08}], "agreement": {"margin": 0.1, "all methods": {"on_each_member's_sign": {"agree": 3, "disagree": 0}, "on_each_pair's_order": {"agree": 3, "disagree": 0}}, "HSE06 against r²SCAN": {"on_each_member's_sign": {"agree": 3, "disagree": 0}, "on_each_pair's_order": {"agree": 3, "disagree": 0}, "mean_difference": -0.0733, "mean_absolute_difference_as_percent_of_the_mean_size": 1.6, "mean_absolute_difference_in_changes_between_members_as_percent_of_their_mean_size": 1.2}, "PBEsol against r²SCAN": {"on_each_member's_sign": {"agree": 3, "disagree": 0}, "on_each_pair's_order": {"agree": 3, "disagree": 0}, "mean_difference": 0.07, "mean_absolute_difference_as_percent_of_the_mean_size": 1.6, "mean_absolute_difference_in_changes_between_members_as_percent_of_their_mean_size": 6.1}}}, {"quantity": "shift from the substrate's own line, of a surface atom that the species has changed, in eV", "methods_and_checks": ["Plane-wave PAW DFT in VASP 6.6.1, as the difference of total energies with and without a core hole, corrected on a surface for the hole's periodic images. Each functional takes the same structure, which r²SCAN+rVV10 in our DFT code relaxed, mostly from a learned potential's proposal. Each element's binding energies are tied to one measured line, so the functionals' agreement on their size shows little, and it's their changes between members that test them. The runs have a frozen core, and on our test molecules r²SCAN's 2p shifts of Al, Si, P and S were on average 6 to 7% larger than all-electron PySCF's, by up to 0.6 eV, and some metals' were off by as large a share or more. A small shift whose initial- and final-state parts nearly cancel can be off by a larger one. A member with unlike atoms of an element gives the sort that its note names. Unless the quantity names an element, that atom can be of another element from one member to the next, as the one that binds comes first. Outside metals each face has its own zero, its vacuum level, so a change of binding energy between faces includes that of their potentials, and spectra wouldn't show it as it stands. Members can differ in their site and coverage, and their own records have the known errors."], "members": [{"member": "bare GaAs(110)", "note": "2p3/2 of surface Ga bonded to 2 As, and to 2 O of the species; its own record has a doubt; its sort is unchecked against measurements", "r²SCAN": -0.03, "HSE06": 0.0, "PBEsol": -0.06}, {"member": "bare InP(110)", "note": "3d5/2 of surface In bonded to 3 P, and to O of the species; the mean of 1 at -0.18 and 1 at 0.21 in r²SCAN; its own record has a doubt; its sort is unchecked against measurements", "r²SCAN": 0.01, "HSE06": 0.05, "PBEsol": 0.0}, {"member": "bare In₀.₅Ga₀.₅As(110)", "note": "3d5/2 of surface In bonded to 2 As, and to 2 O of the species; its sort is unchecked against measurements", "r²SCAN": 0.45, "HSE06": 0.49, "PBEsol": 0.39}], "agreement": {"margin": 0.1, "all methods": {"on_each_member's_sign": {"agree": 1, "disagree": 0, "too_close_to_tell": 2}, "on_each_pair's_order": {"agree": 2, "disagree": 0, "too_close_to_tell": 1}}, "HSE06 against r²SCAN": {"on_each_member's_sign": {"agree": 1, "disagree": 0, "too_close_to_tell": 2}, "on_each_pair's_order": {"agree": 2, "disagree": 0, "too_close_to_tell": 1}, "mean_difference": 0.0367, "mean_absolute_difference_as_percent_of_the_mean_size": 22.4, "mean_absolute_difference_in_changes_between_members_as_percent_of_their_mean_size": 2.1}, "PBEsol against r²SCAN": {"on_each_member's_sign": {"agree": 1, "disagree": 0, "too_close_to_tell": 2}, "on_each_pair's_order": {"agree": 2, "disagree": 0, "too_close_to_tell": 1}, "mean_difference": -0.0333, "mean_absolute_difference_as_percent_of_the_mean_size": 20.4, "mean_absolute_difference_in_changes_between_members_as_percent_of_their_mean_size": 10.4}}}]}